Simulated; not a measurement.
{"formula": "KPbCeCl6", "space_group": "P-31c", "property": "effective masses", "method": {"name": "r²SCAN+U without spin–orbit coupling or phonons, as the bare bands' conductivity masses, averaged over each edge's carriers at 300 K", "program": "The DFT code and BoltzTraP2 26.3.1"}, "notes": ["A carrier's mass is the harmonic mean over directions.", "The distance to the next band is the least at one k-point, among the states within 0.1 eV of the edge.", "A density-of-states mass is that of one band with both spins which would hold as many carriers.", "Spin–orbit coupling on its heavy atoms can change the masses markedly.", "Spin–orbit coupling splits a degenerate valence top, and can make the holes' density-of-states mass lighter.", "The moments are held in their order, which a real crystal may have lost at 300 K. Another order, even of nearly the same energy, can halve or double a heavy mass.", "Values are capped at 50 mₑ. A heavier mass is only rough, and the interpolation's noise can make it far too light.", "These masses can depend strongly on the U, and with the same U two codes differed by a quarter in one of our tests. Real carriers in such a crystal may hop as small polarons, which are left out.", "The remaining notes are on the crystal's structure and ground state.", "In our tests on UO₂, CeO₂ and CeF₃, the gap in r²SCAN+U was about 1 to 3 eV too narrow (against the measured gaps in Chen and Kaltsoyannis, J. Phys. Chem. C 126, 11426, 2022; Lukens et al., Chemical Science, 2023; and Itoh et al., Journal of Luminescence, 2009).", "r²SCAN+U can choose the wrong magnetic order, or give one to a crystal that really has none."], "caution": "Some of these results are doubtful; see the notes after them.", "values": {"electron_mass_mₑ": "over 50", "electron_masses_by_direction_mₑ": {"in the ab plane": "over 50", "along c": "over 50"}, "electron_density_of_states_mass_mₑ": 39, "effective_density_of_conduction_states_at_300_K_per_cm3": 6e+21, "conduction_bottom_at": "M", "distance_to_the_next_conduction_band_of_its_spin_eV": 0.0, "distance_to_the_conduction_bottom_of_the_other_spin_eV": 0.81, "hole_mass_mₑ": "over 50", "hole_density_of_states_mass_mₑ": 25, "effective_density_of_valence_states_at_300_K_per_cm3": 3.1e+21, "valence_top_at": "M", "distance_to_the_next_valence_band_of_its_spin_eV": 0.0, "distance_to_the_valence_top_of_the_other_spin_eV": 1.61}, "structure": {"cell": {"a": 7.428, "c": 12.988}, "sites": [["K", "2b", 0, 0, 0], ["Pb", "2c", "1/3", "2/3", 0.25], ["Ce", "2d", "2/3", "1/3", 0.25], ["Cl", "12i", 0.0127, 0.3661, 0.6316]], "relaxed_in": "r²SCAN+U (U = 1 eV on Ce)", "starting_structure": "a calculated one from the Alexandria database"}, "ground_state": {"method": "r²SCAN+U", "program": "dft", "energy_above_hull_meV_per_atom": 43, "magnetic_order": "ferromagnetic", "kind_of_order_is_decided_in_this_method": false}, "notes_on_the_results": {"notes": ["Electrons, whose edge lies at M: 1500 mₑ in the ab plane and 2200 along c, with a harmonic mean of 1700. Their density-of-states mass, that of one band with both spins which would hold as many carriers as all their valleys do, is 38.7 mₑ. At the edge's own wavevector, the next band of its spin lies 0.01 eV higher. Among the states within 0.1 eV of the edge, that vertical distance falls to zero. The other spin's edge lies about 0.81 eV higher.", "Holes, whose edge lies at M: over 100000 mₑ in all directions. Their density-of-states mass, that of one band with both spins which would hold as many carriers as all their valleys do, is 25.0 mₑ. Two bands of one spin meet at the edge, to within 5 meV. The other spin's edge lies about 1.61 eV lower.", "The gap of these bands, 2.18 eV, is well under HSE06's, 4.86, so their edges may be other states than the real ones, or have other shapes.", "The conduction band may be cerium's 4f, which r²SCAN misplaces.", "The interpolation failed our checks on a uniform k-mesh of 144 points, so these masses are from one of 320, with any finer points near the band edges.", "A check of the slopes at some points suggests that the interpolation makes the electrons about 9% too heavy.", "A check of the slopes at some points suggests that the interpolation makes the holes about 8% too heavy.", "The remaining notes are on the crystal's structure and ground state.", "The magnetic order is undecided, since the lowest states are too close to rank with confidence. The spins lie 7.4 Å or more apart and hardly couple, so they would be paramagnetic at all but the lowest temperatures."], "on_the_method": {"known_error": "We have no test on magnets or on bands as narrow as its electrons' and holes', whose masses depend strongly on the functional and the U, and whose real carriers often hop as small polarons."}}, "run_times": {"this_property": ["r²SCAN+U single point with band energies, 10 runs (18 atoms, 75 k-points, spin-polarised): from 15 s (bands at 1 k-point) to 4.9 min (bands at 320 k-points) on 16 vCPUs, summing to 19 min.", "BoltzTraP2, band interpolation and Boltzmann transport, 2 runs (18 atoms, 8 bands): 3 s (24 irreducible k-points) and 4 s (40 irreducible k-points) on 4 vCPUs (AMD EPYC).", "Together these used 5.0 vCPU-hours."]}}